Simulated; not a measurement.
{"formula": "AuSb2", "space_group": "Cmcm", "property": "Mössbauer parameters", "of": {"nucleus": "197Au"}, "method": {"name": "r²SCAN+rVV10", "program": "dft", "known_error": "Those of linear gold(I) were 11 to 38% too small, and those of square-planar gold(III) up to 1.9 mm/s off, most of all where the measured one is near zero."}, "notes": ["Spin–orbit coupling is left out, which can move the gradients at and beside Au and Sb. In our tests it moved some heavy elements' by next to nothing, and Bi's in Bi₂Se₃ by over half.", "The line was fitted to shifts from −1.47 to +2.45 mm/s, so one outside that range may be further off."], "caution": "The crystal's structure or ground state is in some doubt; see the notes after the results.", "values": {"sites": {"Au": {"isomer_shift_mm_per_s": null, "quadrupole_splitting_mm_per_s": 1.37, "Vzz_1e21_V_per_m2": 12.6, "asymmetry": 0.38, "Vzz_axis": "along c (towards a neighbouring Sb)"}}}, "structure": {"cell": {"a": 4.106, "b": 12.387, "c": 5.813}, "sites": [["Au", "4c", 0, 0.1686, 0.25], ["Sb", "4c", 0, 0.5219, 0.25], ["Sb", "4c", 0, 0.8189, 0.25]], "relaxed_in": "r²SCAN+rVV10", "starting_structure": "a calculated one from the Alexandria database"}, "ground_state": {"method": "r²SCAN+rVV10", "program": "dft", "energy_above_hull_meV_per_atom": 42, "magnetic_order": "none"}, "notes_on_the_results": {"notes": ["The parameters are for atoms at rest. Velocities are for the γ ray of 77.3 keV. The splitting has the sign of eQVzz, for the ground level's tabulated quadrupole moment Q of +547 mb (Stone, IAEA, INDC(NDS)-0833, 2021).", "At Au the isomer shift comes out as +3.48 mm/s.", "By Löwdin's projections in the DFT code, Au's d orbitals hold 9.57 electrons, and dxy + dx²−y² − (dxz + dyz)/2 − dz² is −0.05, with z along the axis of Vzz. These counts move charge from anions to cations, so they compare only between sites with like neighbours, and to about 0.03 electron. A positive imbalance makes Vzz more positive, but uneven p orbitals, which aren't counted, often outweigh it.", "The isomer shift is against a source in Pt, from the density at the nucleus by a straight line that is fitted to the measured shifts of 12 sites. It misses those by nearly a fifth of their range, so the shift isn't given as a value.", "The remaining notes are on the crystal's structure and ground state.", "The crystal lies 42 meV per atom above another structure of this formula, a measured one (COD 9016730) in space group Pa-3."]}, "run_times": {"this_property": ["r²SCAN+rVV10 single point with electric field gradients (6 atoms, 2,700 k-points): 50 s on 4 vCPUs (Intel Xeon).", "r²SCAN+rVV10 single point with electric field gradients on a coarser k-mesh as a check (6 atoms, 1,280 k-points): 62 s on 4 vCPUs (Intel Xeon).", "r²SCAN+rVV10 single point (6 atoms, 576 k-points): 63 s on 4 vCPUs (Intel Xeon).", "Together these used 12 vCPU-minutes."]}}